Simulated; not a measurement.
{"series": "Co on C's site in different crystals, at a charge of +1, as a scatterer of heat", "what_changes": "the host, in order of its own conductivity", "about": "These values are gathered from the members' own records, and the series may have further members that aren't given here. A pair of members is compared in the methods that have both. The methods disagree on it if two put it in opposite orders, each by more than any stated margin, and it's otherwise too close to tell if one is within that margin. Signs are counted likewise. A percentage is null where the mean size is within the margin. Agreement between methods doesn't show that they're right.", "quantities": [{"quantity": "the thermal resistivity that 1e20 defects per cm³ add at 300 K, in m K/kW", "methods_and_checks": ["Each value is from VASP's force constants in that method, our T-matrix for one defect, and phono3py's Boltzmann equation, with our own sum over the three lowest branches. HSE06 and PBEsol take part of their force constants from r²SCAN, so the three aren't independent. Scattering by free carriers is left out, and for dopants that give them the measured added resistivity is typically four times r²SCAN's. For other impurities r²SCAN's is typically off by a factor of 1.6, either way. Both missed our pass mark of 1.5. Defects nearly always lower the conductivity, so the tally of signs says little here."], "members": [{"member": "4H-SiC", "note": "It's rough in PBEsol, for a reason that its own record gives. It's at 2a (0, 0, 0.1874). In r²SCAN the guest has moved 1.2 Å off the site of the C that it replaces, so it isn't a plain substitution, and is more like an interstitial beside a vacancy.", "r²SCAN": 5.59, "HSE06": 5.71, "PBEsol": 6.33}, {"member": "3C-SiC", "note": "It's rough in HSE06 and PBEsol, for a reason that its own record gives. In r²SCAN the guest has moved 1.2 Å off the site of the C that it replaces, so it isn't a plain substitution, and is more like an interstitial beside a vacancy.", "r²SCAN": 4.83, "HSE06": 5.11, "PBEsol": 6.4}, {"member": "diamond", "r²SCAN": 1.24, "HSE06": 1.14, "PBEsol": 1.24}], "agreement": {"all methods": {"on_each_member's_sign": {"agree": 3, "disagree": 0}, "on_each_pair's_order": {"agree": 2, "disagree": 1}}, "HSE06 against r²SCAN": {"on_each_member's_sign": {"agree": 3, "disagree": 0}, "on_each_pair's_order": {"agree": 3, "disagree": 0}, "mean_difference": 0.1, "mean_absolute_difference_as_percent_of_the_mean_size": 4.3, "mean_absolute_difference_in_changes_between_members_as_percent_of_their_mean_size": 8.7}, "PBEsol against r²SCAN": {"on_each_member's_sign": {"agree": 3, "disagree": 0}, "on_each_pair's_order": {"agree": 2, "disagree": 1}, "mean_difference": 0.77, "mean_absolute_difference_as_percent_of_the_mean_size": 19.8, "mean_absolute_difference_in_changes_between_members_as_percent_of_their_mean_size": 36.1}}}, {"quantity": "the fall in the conductivity, as a mean over directions, at 300 K with 1e20 defects per cm³, in per cent", "methods_and_checks": ["Each value is from VASP's force constants in that method, our T-matrix for one defect, and phono3py's Boltzmann equation, with our own sum over the three lowest branches. HSE06 and PBEsol take part of their force constants from r²SCAN, so the three aren't independent. Scattering by free carriers is left out, and for dopants that give them the measured added resistivity is typically four times r²SCAN's. For other impurities r²SCAN's is typically off by a factor of 1.6, either way. Both missed our pass mark of 1.5. Defects nearly always lower the conductivity, so the tally of signs says little here."], "members": [{"member": "4H-SiC", "note": "It's rough in PBEsol, for a reason that its own record gives. It's at 2a (0, 0, 0.1874). In r²SCAN the guest has moved 1.2 Å off the site of the C that it replaces, so it isn't a plain substitution, and is more like an interstitial beside a vacancy.", "r²SCAN": 69.7, "HSE06": 72.2, "PBEsol": 72.4}, {"member": "3C-SiC", "note": "It's rough in HSE06 and PBEsol, for a reason that its own record gives. In r²SCAN the guest has moved 1.2 Å off the site of the C that it replaces, so it isn't a plain substitution, and is more like an interstitial beside a vacancy.", "r²SCAN": 69.7, "HSE06": 72.6, "PBEsol": 74.8}, {"member": "diamond", "r²SCAN": 73.7, "HSE06": 74.2, "PBEsol": 73.4}], "agreement": {"margin": 1.0, "all methods": {"on_each_member's_sign": {"agree": 3, "disagree": 0}, "on_each_pair's_order": {"agree": 0, "disagree": 1, "too_close_to_tell": 2}}, "HSE06 against r²SCAN": {"on_each_member's_sign": {"agree": 3, "disagree": 0}, "on_each_pair's_order": {"agree": 2, "disagree": 0, "too_close_to_tell": 1}, "mean_difference": 1.97, "mean_absolute_difference_as_percent_of_the_mean_size": 2.8, "mean_absolute_difference_in_changes_between_members_as_percent_of_their_mean_size": 60.0}, "PBEsol against r²SCAN": {"on_each_member's_sign": {"agree": 3, "disagree": 0}, "on_each_pair's_order": {"agree": 0, "disagree": 1, "too_close_to_tell": 2}, "mean_difference": 2.5, "mean_absolute_difference_as_percent_of_the_mean_size": 3.8, "mean_absolute_difference_in_changes_between_members_as_percent_of_their_mean_size": 135.0}}}, {"quantity": "the guest's mean stiffness against being moved alone, as a change in per cent from that of the atom that it replaces", "methods_and_checks": ["Each value is from VASP's force constants in that method, our T-matrix for one defect, and phono3py's Boltzmann equation, with our own sum over the three lowest branches. HSE06 and PBEsol take part of their force constants from r²SCAN, so the three aren't independent. Scattering by free carriers is left out, and for dopants that give them the measured added resistivity is typically four times r²SCAN's. For other impurities r²SCAN's is typically off by a factor of 1.6, either way. Both missed our pass mark of 1.5."], "members": [{"member": "4H-SiC", "note": "It's rough in PBEsol, for a reason that its own record gives. It's at 2a (0, 0, 0.1874). In r²SCAN the guest has moved 1.2 Å off the site of the C that it replaces, so it isn't a plain substitution, and is more like an interstitial beside a vacancy.", "r²SCAN": -25.0, "HSE06": -27.0, "PBEsol": -27.0}, {"member": "3C-SiC", "note": "It's rough in HSE06 and PBEsol, for a reason that its own record gives. In r²SCAN the guest has moved 1.2 Å off the site of the C that it replaces, so it isn't a plain substitution, and is more like an interstitial beside a vacancy.", "r²SCAN": -25.0, "HSE06": -27.0, "PBEsol": -29.0}, {"member": "diamond", "r²SCAN": -12.0, "HSE06": -17.0, "PBEsol": -14.0}], "agreement": {"margin": 2.0, "all methods": {"on_each_member's_sign": {"agree": 3, "disagree": 0}, "on_each_pair's_order": {"agree": 2, "disagree": 0, "too_close_to_tell": 1}}, "HSE06 against r²SCAN": {"on_each_member's_sign": {"agree": 3, "disagree": 0}, "on_each_pair's_order": {"agree": 2, "disagree": 0, "too_close_to_tell": 1}, "mean_difference": -3.0, "mean_absolute_difference_as_percent_of_the_mean_size": 14.5, "mean_absolute_difference_in_changes_between_members_as_percent_of_their_mean_size": 23.1}, "PBEsol against r²SCAN": {"on_each_member's_sign": {"agree": 3, "disagree": 0}, "on_each_pair's_order": {"agree": 2, "disagree": 0, "too_close_to_tell": 1}, "mean_difference": -2.67, "mean_absolute_difference_as_percent_of_the_mean_size": 12.9, "mean_absolute_difference_in_changes_between_members_as_percent_of_their_mean_size": 15.4}}}]}